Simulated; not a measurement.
{"formula": "MgCoFe4O8", "space_group": "R3m", "property": "refractive index and optical absorption", "method": {"name": "r²SCAN+U by independent particles, moved to HSE06's gap, without excitons, local fields, phonons or spin–orbit coupling", "program": "dft", "known_error": "We have no test on magnets, and in our tests on 54 other crystals with direct gaps over 1.2 eV, it missed the refractive index measured below the gap by 3% on average."}, "notes": ["In a magnet one shift for all transitions is crude, and those within an ion's own shell, which colour many such crystals, are missing.", "The onsets share the error of HSE06's gap. In our tests on 44 magnetic insulators of 3d metals, HSE06 missed the measured gap, mostly an edge of absorption, by 0.7 eV on average, and was usually too wide.", "Coordinates of k are in the reciprocal axes of the conventional cell.", "The remaining notes are on the crystal's structure and ground state.", "In our tests on oxides, the gap in r²SCAN with a U missed measured ones by 0.5 eV on average, and was about as often too wide as too narrow.", "r²SCAN+U can choose the wrong magnetic order, or give one to a crystal that really has none."], "structure": {"cell": {"a": 5.946, "c": 14.593}, "sites": [["Mg", "3a", 0, 0, 0], ["Co", "3a", 0, 0, 0.3772], ["Fe", "3a", 0, 0, 0.6217], ["Fe", "9b", 0.1691, 0.8309, 0.8318], ["O", "3a", 0, 0, 0.2417], ["O", "3a", 0, 0, 0.7538], ["O", "9b", 0.1545, 0.8455, 0.0888], ["O", "9b", 0.1745, 0.8255, 0.5783]], "relaxed_in": "r²SCAN+U (U = 2.3 eV on Co and 2.5 eV on Fe)", "starting_structure": "a calculated one from the Materials Project"}, "values": {"refractive_index_at_long_wavelengths": 2.17, "electronic_permittivity": 4.7, "refractive_index_at_589_nm": 2.28, "refractive_index_at_589_nm_by_polarisation": {"across c": 2.3, "along c": 2.25}, "birefringence_at_long_wavelengths": 0.044, "birefringence_at_589_nm": 0.054, "abbe_number": null, "onset_of_direct_absorption_at_1_per_μm_eV": 2.95, "onset_above_band_gap_eV": 0.87, "onset_of_direct_absorption_at_10_per_μm_eV": 3.74, "direct_absorption_at_589_nm_per_μm": 0, "efficiency_of_an_ideal_solar_cell_0.5_μm_thick_by_direct_absorption_percent": 3.5}, "ground_state": {"method": "r²SCAN+U", "program": "dft", "energy_above_hull_meV_per_atom": 13, "magnetic_order": "ferrimagnetic"}, "notes_on_the_results": {"notes": ["Every transition is moved up by 0.92 eV, which makes the least direct gap 2.65 eV, as in HSE06. The band gap in HSE06 is 2.08 eV, and without a phonon or the flip of a spin nothing is absorbed between the two.", "The transition across r²SCAN+U's least direct gap, at the zone-boundary point k = (0, 0.5, 1), is forbidden or nearly so: its Kane energy 2|p|²/m is under 0.01 eV. The first transition at that point whose mean Kane energy is 1 eV or more lies 2.09 eV higher.", "The polarisations' onsets lie close together: their spread, from where one reaches 1 per μm to where all do, is 0.03 eV.", "Up to 10 eV, the mean ε₂, smoothed, has peaks of 4.6 at 4.0 eV, 5.6 at 5.0 eV and 5.4 at 5.8 eV.", "The mean index rises by 0.1056 from 656 to 486 nm, for an Abbe number of 12.1, which doesn't count, since the crystal absorbs at or near those wavelengths.", "Sunlight (AM1.5G) offers 13.0 mA/cm² above the band gap of 2.08 eV, of which a film 500 nm thick on a mirror, with no reflection at its front, absorbs 2.2 by direct transitions. With only the radiative loss of a perfect absorber with that gap, a film's efficiency would be 3.5%."]}, "run_times": {"this_property": ["HSE06 single point (14 atoms, 4×4×4 k-mesh, spin-polarised): 46 s on 16 vCPUs (AMD EPYC).", "r²SCAN+U single point with independent-particle optics, 2 runs (14 atoms, 320 k-points, spin-polarised): 1.8 min (1 k-point for the optics, 45 empty bands) and 16 min (61 empty bands) on 4 vCPUs (AMD EPYC).", "Together these used 85 vCPU-minutes."]}}